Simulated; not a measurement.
{"formula": "ScV5Ru6", "space_group": "Cmmm", "property": "magnetic ordering temperature, exchange couplings and magnons", "method": {"name": "r²SCAN linear response, with a classical Monte Carlo", "program": "The DFT code and UppASD 6.0.2"}, "notes": ["The spins are turned slightly, with all the electrons free to relax, and the energy is mapped on E = −Σ J e·e over pairs of unit vectors, so a positive J favours parallel spins.", "The Curie–Weiss temperature is much rougher than an ordering temperature, and can have the wrong sign where couplings compete.", "A coupling's neighbours are the number of such pairs that an atom of its first site has, on average.", "An element's sites are numbered as they come in the structure.", "The remaining notes are on the crystal's structure and ground state.", "r²SCAN can give a metal moments that are too large, or that the real one lacks, and can choose the wrong order."], "values": {"curie_temperature_K": 315, "mean_field_temperature_K": 486, "curie_weiss_temperature_K": 484, "model_keeps_the_order": true, "magnon_bandwidth_meV": 431, "spin_wave_stiffness_meV_Å2": 970, "exchange_stiffness_pJ_per_m": 6.7, "mean_spins_with_what_they_induce_μB": {"V2": 1.25, "V3": 0.2}, "chief_couplings": [{"pair": "V2–V2", "distance_Å": 2.88, "neighbours": 2, "J_meV": 49.1}, {"pair": "V2–V2", "distance_Å": 4.24, "neighbours": 2, "J_meV": -6.2}, {"pair": "V2–V2", "distance_Å": 6.16, "neighbours": 2, "J_meV": 3.3}, {"pair": "V3–V3", "distance_Å": 3.0, "neighbours": 2, "J_meV": 0.7}, {"pair": "V2–V3", "distance_Å": 3.08, "neighbours": 2, "J_meV": 2.2}, {"pair": "V2–V3", "distance_Å": 4.26, "neighbours": 4, "J_meV": -1.0}, {"pair": "V2–V3", "distance_Å": 5.24, "neighbours": 4, "J_meV": 1.1}, {"pair": "V2–V3", "distance_Å": 5.32, "neighbours": 2, "J_meV": 1.3}]}, "structure": {"cell": {"a": 4.242, "b": 12.761, "c": 6.16}, "sites": [["Sc", "2a", 0, 0, 0], ["V", "2d", 0, 0, 0.5], ["V", "4i", 0, 0.3263, 0], ["V", "4j", 0, 0.3333, 0.5], ["Ru", "4l", 0, 0.5, 0.2642], ["Ru", "8n", 0, 0.1688, 0.2652]], "relaxed_in": "r²SCAN", "starting_structure": "a calculated one from the Alexandria database"}, "ground_state": {"method": "r²SCAN", "program": "dft", "energy_above_hull_meV_per_atom": 29, "magnetic_order": "ferromagnetic"}, "notes_on_the_results": {"notes": ["In this calculation it is a metal.", "All of one atom's couplings add up to: V2 +136, V3 +13.8 meV. The model fades them out between 12 and 24 Å, and each sum is of the faded ones, though the chief couplings are given whole. Couplings that aren't listed change these sums markedly.", "In the model this order is stable against every small turn, so no spiral, canting or other order lies lower.", "The magnons are from linear spin-wave theory without anisotropy. Their stiffness is the geometric mean of three principal values that run from 790 to 1300 meV Å². The higher magnons would be broadened by the electrons' spin flips.", "The response is on a k-mesh of 576 points, with a smearing of 0.1 eV.", "A metal's distant couplings converge slowly. In our test on 142 metals of up to 16 atoms, by the force theorem, a k-mesh 1.5 times as fine, with the couplings faded out by 36 Å, changed the mean-field temperature by a median 1%. It changed those stiffnesses and magnon speeds that we would give as values by a median 3%, and one in ten by over 14%, and it reversed the order's stability against small turns in 9 of the metals."]}, "run_times": {"this_property": ["r²SCAN single point (12 atoms, 120 k-points, spin-polarised, light settings): 25 s on 4 vCPUs (Intel Xeon).", "r²SCAN single point with exchange couplings (12 atoms, 576 k-points, spin-polarised): 13 min on 16 vCPUs (Intel Xeon).", "UppASD, classical Heisenberg Monte Carlo temperature scan with the model's ground state and spin waves (4 spins and 2,760 couplings per cell, supercells of some thousands of spins): 4.1 min on 4 vCPUs (AMD EPYC).", "Together these used 3.9 vCPU-hours."]}}